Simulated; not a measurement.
{"formula": "Ba2ZrO4", "space_group": "Pbam", "property": "effective masses", "method": {"name": "r²SCAN without spin–orbit coupling or phonons, as the bare bands' conductivity masses, averaged over each edge's carriers at 300 K", "program": "The DFT code and BoltzTraP2 26.3.1", "known_error": "In our tests against HSE06 with spin–orbit coupling, r²SCAN's mean masses were 8% off for the electrons of 12 semiconductors and 13% off for the holes of nine, which were mostly too light."}, "notes": ["A carrier's mass is the harmonic mean over directions.", "The distance to the next band is the least at one k-point, among the states within 0.1 eV of the edge.", "Coordinates of k are in the reciprocal axes of the conventional cell.", "The remaining notes are on the crystal's structure and ground state.", "The gap in r²SCAN is typically 20 to 30% too narrow, by our tests."], "values": {"electron_mass_mₑ": 0.67, "electron_masses_by_direction_mₑ": {"along c": 0.39, "along a": 0.99, "along b": 1.1}, "electron_density_of_states_mass_mₑ": 0.75, "effective_density_of_conduction_states_at_300_K_per_cm3": 1.6e+19, "conduction_bottom_at": "Γ", "distance_to_the_next_conduction_band_eV": 0.37, "hole_mass_mₑ": 2.2, "hole_masses_by_direction_mₑ": {"along a": 2.0, "along b": 2.2, "along c": 2.5}, "hole_density_of_states_mass_mₑ": 3.3, "effective_density_of_valence_states_at_300_K_per_cm3": 1.5e+20, "valence_top_at": "near k = (0.23, 0, 0.49)", "distance_to_the_next_valence_band_eV": 0.0}, "structure": {"cell": {"a": 6.436, "b": 10.703, "c": 3.453}, "sites": [["Ba", "4g", 0.0628, 0.3228, 0], ["Zr", "2b", 0, 0, 0.5], ["O", "4g", 0.1985, 0.0474, 0], ["O", "4h", 0.1279, 0.8227, 0.5]], "relaxed_in": "r²SCAN", "starting_structure": "a guess, made by putting other elements into a known structure and scaling its cell"}, "ground_state": {"method": "r²SCAN", "program": "dft", "energy_above_hull_meV_per_atom": 120, "magnetic_order": "none"}, "notes_on_the_results": {"notes": ["The remaining notes are on the crystal's structure and ground state.", "The crystal lies 120 meV per atom above another structure of this formula, a measured one (COD 1534861) in space group I4/mmm."]}, "run_times": {"this_property": ["r²SCAN single point with band energies, 2 runs (14 atoms, 48 k-points): 9 s (bands at 1 k-point) and 15 s (bands at 48 k-points) on 4 vCPUs (AMD EPYC).", "r²SCAN single point with band energies, 5 runs (14 atoms, 48 k-points): from 10 s (bands at 273 k-points) to 14 s (bands at 320 k-points) on 16 vCPUs (AMD EPYC), summing to 60 s.", "BoltzTraP2, band interpolation and Boltzmann transport (14 atoms, 8 bands, 696 irreducible k-points): 20 s on 4 vCPUs (AMD EPYC).", "Together these used 19 vCPU-minutes."]}}